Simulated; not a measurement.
{"formula": "Hf2NiGe", "space_group": "P2_1/m", "property": "optical response and colour of a metal", "method": {"name": "r²SCAN", "program": "dft", "known_error": "In our tests on 21 metals, its reflectance near 633 nm missed the measured one by 4 percentage points in the median, but by 19 to 28 in copper, TiN and AuAl₂, and in an earlier test by 38 in VN."}, "notes": ["The spectrum is that of independent particles, without local fields or spin–orbit coupling. The free electrons' damping isn't calculated, but taken as 0.1 eV. The transitions between bands are smeared by 0.1 eV, and their lifetimes, which would smooth peaks and dips, are left out.", "A reflectance is a flat surface's at normal incidence, and the colour is that of its mirror reflection in daylight. They and ε are means over polarisations. The film is free-standing and has that mean ε, and the sunlight is AM1.5G. The sphere is far smaller than the wavelength, and a value for a range is a mean over photon energy.", "The lowest plasmon is taken as the first energy at which ε₁ rises through zero with an ε₂ under 2, or under 5 if that zero is sharp. The strongest peak of energy loss can lie far higher. Over 8 eV ε₁ often grazes zero, so the plasmon can be many eV wide, and another zero could have counted. Its energy hasn't been tested against measurement."], "values": {"unscreened_plasma_energy_of_free_electrons_eV": 3.64, "least_unscreened_plasma_energy_over_polarisations_eV": 2.92, "polarisation_of_plasmon_and_onset": "in the direction in which the crystal conducts best", "lowest_plasmon_eV": 17.7, "interband_onset_eV": null, "reflectance_percent": {"450 nm": 40, "550 nm": 45, "633 nm": 51, "650 nm": 52}, "permittivity_at_633_nm": {"ε1": -1.2, "ε2": 15}, "interband_ε2": {"0.5 eV": 76, "0.75 eV": 48, "1 eV": 26, "1.25 eV": 19, "1.5 eV": 18, "2 eV": 15, "3 eV": 11, "5 eV": 10}, "plasmonic_quality_−ε1/ε2_at_633_nm": 0.08, "colour_CIELAB": {"L*": 73, "a*": 5, "b*": 7, "C*": 8}, "sunlight_absorbed_by_an_opaque_piece_percent": 46, "daylight_through_a_10_nm_film_percent": 35, "width_of_hyperbolic_range_eV": 0.0, "absorption_of_a_small_sphere_in_water_um2_per_um3": {"400 to 700 nm": 18, "700 to 1350 nm": 6.9}, "mean_interband_ε2_from_800_to_2500_nm": 34}, "structure": {"cell": {"a": 5.317, "b": 3.686, "c": 7.507, "beta": 109.8}, "sites": [["Hf", "2e", 0.1966, 0.25, 0.4159], ["Hf", "2e", 0.7308, 0.25, 0.9377], ["Ni", "2e", 0.1356, 0.25, 0.7952], ["Ge", "2e", 0.6313, 0.25, 0.2915]], "relaxed_in": "r²SCAN", "starting_structure": "a calculated one from the Alexandria database"}, "ground_state": {"method": "r²SCAN", "program": "dft", "energy_above_hull_meV_per_atom": 39, "magnetic_order": "none"}, "notes_on_the_results": {"notes": ["The free electrons' plasma energy is 3.64 eV (4.1 along b, 3.8 at 48° from a and 2.9 at 28° from c). The plasmon is given for light polarised in the direction in which the crystal conducts best. That polarisation's ε₁ first rises through zero at 2.08 eV, but with an ε₂ of 14 that is too damped to count as a plasmon. The lowest zero that is sharp, or has little loss, is the plasmon at 17.70 eV.", "For light polarised in the direction in which the crystal conducts best, the ε₂ of the transitions between bands is already over 1 at 0.3 eV, the lowest energy that is looked at, so no onset is given. A clear window, in which it stays under 1 just above the plasmon, is looked for only where the plasmon lies under 5 eV.", "At 633 nm, depending on the polarisation, the reflectance runs from 48 to 54%, a contrast of 6 points.", "The absorption of a small sphere of it in water has no strong, clear peak between 0.5 and 5 eV, but rises to 37 μm² per μm³ by 5 eV. The sphere's plasmon needs ε₁ near −3.5 and a small ε₂.", "From 5.68 eV to 6.57 eV, ε₁ is negative for one polarisation and positive for another, and that is the widest of several such stretches. But to count as hyperbolic it has to be larger in size than ε₂ in both, and no such range is 0.05 eV wide. Within that stretch it comes nearest at 6.30 eV, where ε is −1.7 + 9.6i along b and 1.8 + 9.9i at 18° from a."]}, "run_times": {"this_property": ["r²SCAN single point with independent-particle optics (8 atoms, 420 k-points, 210-point k-mesh for the optics, 158 bands, k·p interpolation between the k-points): 2.8 min on 4 vCPUs (Intel Xeon 6975P-C)."]}}